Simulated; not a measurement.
{"formula": "ScSb", "space_group": "Pm-3m", "property": "orbital make-up of the electronic states", "method": {"name": "r²SCAN, with Löwdin's projections of the states", "program": "our DFT code", "known_error": "In our tests on 61 crystals, our DFT code and VASP agreed within 0.05 eV on a centre and 1 point on a share nine times in ten, but another choice of orbitals often changes a share by 10 to 60% of itself, and typically moves a centre by 0.1 eV, or by 0.3 for an early metal's d and 0.7 for a metal's p."}, "notes": ["Our DFT code projects the states on free atoms' orbitals, made orthogonal by Löwdin's method, and our own script averages over energy, so counts and shares are approximate.", "A shell's centre is the mean energy of the middle 80% of its filled states, over all its element's atoms, and its marks are the means around their 10% and 90% points. Its count includes its share of the bonds, so a formally empty shell has one too.", "Energies are from the Fermi level, and states are counted down to −17 eV. A shell may have gaps between its marks, so its centre is a mean and needn't be a level. Weight in a distant band can pull a mark far out, and the centre too.", "Densities of states are of both spins, and are converged to about 5%, except beside narrow peaks and in dips. Those at the Fermi level are averaged over about 0.1 eV, so beside a steep edge they take in its tail.", "The rest of the states lies in shells that aren't named, such as most elements' outer s, or in no orbital, as between the atoms. Most metals' empty p shells aren't projected on, so their neighbours' counts and shares take in part of that weight.", "The d shell of Sc is wide enough to take in part of the neighbours' states, so its weight in the filled states and at the Fermi level can be too high.", "These states are calculated without spin–orbit coupling, which would split Sb 5p."], "structure": {"cell": {"a": 3.62}, "sites": [["Sc", "1a", 0, 0, 0], ["Sb", "1b", 0.5, 0.5, 0.5]], "relaxed_in": "r²SCAN", "starting_structure": "a calculated one from the Open Quantum Materials Database"}, "values": {"filled_shells": {"Sc 3d": {"electrons_per_atom": 1.8, "centre_eV": -1.95, "lower_mark_eV": -6.5, "upper_mark_eV": -0.2}, "Sb 5s": {"electrons_per_atom": 1.7, "centre_eV": -9.56, "lower_mark_eV": -10.8, "upper_mark_eV": -5.2}, "Sb 5p": {"electrons_per_atom": 3.8, "centre_eV": -2.98, "lower_mark_eV": -5.2, "upper_mark_eV": -0.6}}, "states_at_the_fermi_level_per_eV_per_atom": 0.78, "mean_states_per_eV_per_atom_in_ranges_from_the_fermi_level": {"−1.5 to 0 eV": 0.67, "−0.3 to 0 eV": 0.69, "0 to 0.3 eV": 1.43, "0 to 1.5 eV": 1.19}, "shares_at_the_fermi_level_percent": {"Sc 3d": 66, "Sb 5p": 23, "Sb 5s": 1, "the rest": 9}, "states_at_the_fermi_level_per_eV_per_atom_of_its_element": {"Sc 3d": 1.03, "Sb 5s": 0.014, "Sb 5p": 0.36}}, "ground_state": {"method": "r²SCAN", "program": "our DFT code", "energy_above_hull_meV_per_atom": 452, "magnetic_order": "none"}, "notes_on_the_results": {"notes": ["Within 1.5 eV of the Fermi level the density of states, per eV and atom and averaged over about 0.1 eV, is highest (1.98) at +1.30 eV. Within 1.5 eV of the Fermi level it is lowest (0.37) at +0.90 eV.", "The remaining notes are on the crystal's structure and ground state.", "The crystal lies 452 meV per atom above another structure of this formula, a measured one (COD 1527139) in space group Fm-3m."]}, "run_times": {"this_property": ["Our DFT code, r²SCAN single point with density of states (2 atoms, 10×10×10 k-mesh, 18×18×18 k-mesh for the density of states): 6 s on 4 vCPUs (AMD EPYC)."]}}